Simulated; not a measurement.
{"formula": "AgGaSiS4", "space_group": "I-4", "property": "band gap under pressure", "method": {"name": "r²SCAN, from cells of slightly less and more volume with the shape and atoms relaxed, at 0 K", "program": "dft", "known_error": "In our tests of r²SCAN on nine mostly stiff crystals without moments, the gap's dE/d ln V was on average 1.0 eV from the measured one and its dE/dP 7 meV per GPa, though a soft crystal's error per GPa can be many times that."}, "notes": ["The remaining notes are on the crystal's structure and ground state.", "r²SCAN puts Cu's and Ag's filled d levels too high, so such a compound's gap is typically 0.6 to 1.1 eV too narrow, and can close."], "values": {"gap_slope_with_pressure_meV_per_GPa": 95.4, "gap_slope_with_log_volume_eV": -4.15, "least_direct_gap_slope_with_log_volume_eV": -3.69, "hydrostatic_bulk_modulus_GPa": 43.5}, "structure": {"cell": {"a": 5.735, "c": 9.425}, "sites": [["Ag", "2a", 0, 0, 0], ["Ga", "2b", 0, 0, 0.5], ["Si", "2c", 0, 0.5, 0.25], ["S", "8g", 0.2093, 0.253, 0.3617]], "relaxed_in": "r²SCAN", "starting_structure": "a calculated one from the Alexandria database"}, "ground_state": {"method": "r²SCAN", "program": "dft", "energy_above_hull_meV_per_atom": 0, "band_gap_eV": 2.83, "magnetic_order": "none"}, "notes_on_the_results": {"notes": ["With 2% less and more volume (steps of 0.02 in ln V), and the shape and atoms relaxed, the pressure changes by +0.90 and −0.84 GPa, which is a bulk modulus of 43.5 GPa. Each 1% of volume changes a by 0.41% and c by 0.19%.", "The r²SCAN gap changes by +83 meV when squeezed and by −82 meV when stretched, so dE/d ln V is −4.15 eV and dE/dP is 95.4 meV per GPa.", "The least direct gap changes by +75 meV when squeezed and by −73 meV when stretched, so its dE/d ln V is −3.69 eV and its dE/dP is 84.8 meV per GPa."]}, "run_times": {"this_property": ["r²SCAN relaxation in a fixed cell, 5 runs (7 atoms, 245 k-points): from 5 s (1 step) to 11 s (3 steps) on 16 vCPUs (AMD EPYC), summing to 38 s.", "r²SCAN single point with band energies, 3 runs (7 atoms, 4×4×4 k-mesh, bands at 46 k-points): 13 to 14 s each on 4 vCPUs (AMD EPYC), summing to 40 s.", "Together these used 13 vCPU-minutes."]}}